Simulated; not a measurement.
{"formula": "ZrS2", "space_group": "P6_3mc", "property": "core-level shift in X-ray photoemission", "of": {"line": "S 2p", "reference": "2H-TaS₂, in space group 194"}, "method": {"name": "r²SCAN without spin–orbit coupling, with a core electron taken out of one atom in a supercell of 54 atoms, and the valence electrons relaxed (ΔSCF). Our own script subtracts the reference crystal's result", "program": "VASP 6.6.1, with our DFT code and pydefect 0.10.1 for a charged supercell's images", "known_error": "In our tests on 31 lines of mostly covalent crystals with a gap and no oxygen or halogen, it missed the measured shifts by 0.3 eV on average, usually too high, and by about 0.9 in diamond, AlN and ZnS, while in ionic oxides most shifts were about 1 eV too high."}, "notes": ["The hole leaves the supercell charged. The screening part includes a correction of +0.23 eV for its periodic images, with the electrons' permittivity of 4.7 to 9.4 that our DFT code gives in r²SCAN.", "Counted from the valence band's top, as the known error's measurements of such crystals are too, a shift tells as much of that top as of the atom's charge. Counted from the Fermi level, as most spectra are, the line would lie higher by up to that top's real distance from the conduction band. The top is r²SCAN's, whose error differs between kinds of state, so a small shift between two crystals with unlike tops may be the functional's.", "The sites of S are numbered as the structure lists them, and a value without a site is the mean over its atoms.", "A positive shift is a higher binding energy than the reference's. The initial-state part is from the level's depth in the ground state, and the screening part is positive where the hole is screened less well than in the reference. Satellites, vibrations and surfaces are left out.", "The level's depth is from the crystal's own cell, and the screening part from two runs of the supercell with the same settings, with the hole and without. There the hole's atom is a species of its own, and the others may have softer PAW files.", "The reference was calculated at its measured structure.", "The remaining notes are on the crystal's structure and ground state.", "The gap in r²SCAN+rVV10 is typically 20 to 30% too narrow, by our tests."], "structure": {"cell": {"a": 3.677, "c": 11.854}, "sites": [["Zr", "2b", "1/3", "2/3", 0], ["S", "2a", 0, 0, 0.1216], ["S", "2b", "1/3", "2/3", 0.3785]], "relaxed_in": "r²SCAN+rVV10", "starting_structure": "a calculated one from the Open Quantum Materials Database"}, "values": {"binding_energy_from_the_valence_band_top_eV": 160.4, "binding_energy_shift_eV": -0.41, "initial_state_part_eV": -0.89, "screening_part_eV": 0.48, "binding_energy_from_the_valence_band_top_by_site_eV": {"S1": 160.4, "S2": 160.41}, "binding_energy_shift_by_site_eV": {"S1": -0.41, "S2": -0.4}, "initial_state_part_by_site_eV": {"S1": -0.9, "S2": -0.88}, "screening_part_by_site_eV": {"S1": 0.48, "S2": 0.48}, "counted_from": "the valence band's top", "reference_counted_from": "the Fermi level"}, "ground_state": {"method": "r²SCAN+rVV10", "program": "our DFT code", "energy_above_hull_meV_per_atom": 0, "magnetic_order": "none"}, "run_times": {"this_property": ["Our DFT code, r²SCAN DFPT permittivity and Born charges with their ground state (6 atoms, 192 k-points, 576-point k-mesh for the density and further k-points of its own for the field's response): 59 s on 4 vCPUs (AMD EPYC).", "pydefect, image-charge correction: 2 s on 4 vCPUs (AMD EPYC).", "Its runs, timed or not, include those on its reference."]}}